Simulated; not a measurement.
{"formula": "AgHgSI", "space_group": "Pmma", "property": "barrier to an ion's migration", "of": {"ion": "Ag", "charge": 1, "mechanism": "vacancy", "path": "the easiest"}, "method": {"name": "HSE06 in a supercell, on paths from nudged elastic bands in the learned potential PET-MAD", "program": "The DFT code, with UPET 0.3.1 and ASE 3.30 for the paths", "known_error": "In our tests on 21 barriers of charged defects in insulators, nearly all of them vacancies, HSE06 missed the measured one by 0.16 eV on average and was too low in 17, where r²SCAN missed by 0.13 eV."}, "notes": ["The barrier is the least energy, above the lowest form of one isolated vacancy, at which the hops that were found join into an endless path. The energy to make the vacancy, its binding to other defects, and zero-point motion are left out.", "The supercell has 64 atoms and repeats every 13.5 Å, with the crystal's lattice held. The vacancy is made by removing Ag⁺, against a uniform background charge, so no polaron goes with it. The lattice is r²SCAN+rVV10's, and HSE06's own could give another barrier. Nothing is added to HSE06 for the dispersion forces that the ground state's method has. The potential has no notion of charge, so its own energies may be those of another charge.", "The potential's own figures, the hops' lengths and the size corrections come from structures that the learned potential PET-MAD relaxed and DFT didn't. The potential was trained on r²SCAN, and has no notion of charge.", "Each energy has its own size correction, for the strain between the defect and its periodic copies, which the potential finds in a cell of 320 atoms.", "HSE06 samples the supercell's whole zone with one special k-point.", "The search follows a limited number of forms and hops, and can miss a lower path.", "Fixed settings of the search for hops, unless a run says otherwise: BFGS relaxes the defect's forms to 0.015 eV/Å or for 150 steps, whichever comes first. Each hop is first relaxed halfway along, in up to 5 of the roomiest ways past the atoms in between. Only hops that may bear on a barrier, and a few more, get a band, by one of those ways. Another way gets one only if its middle lies below that band's top, so a lower way can be missed. A band starts with 5 to 9 images between its ends, and has springs of 1 eV/Å² and the improved tangent. FIRE moves it to 0.3 eV/Å or for 25 steps, and then, with its top image climbing and looser limits for the others, to 0.04 eV/Å or for 80 steps. A band that passes a resting place is split there. A top image that hasn't settled is then moved on its own, by BFGS. A hop is given up if its ends relax to other places, if over 0.12 eV/Å is left on its top image, or if an atom jumps over 2.2 Å between images. In a larger cell BFGS relaxes each form and saddle to 0.01 eV/Å or for 110 steps, with a saddle kept from moving along its unstable mode, or along its band if none is found. It counts as lost there if its fastest atom's distance to one of its 4 nearest neighbours changes by over 0.3 Å. Any band still running 120 minutes into the search is stopped, and so is any relaxation at 180 minutes.", "Fixed settings of the denser bands in PET-MAD: up to 12 hops that still have no saddle, and may decide the easiest path or the barrier that was asked for, get such bands from two starts, and keep the lower. Those have 7 to 35 images between their ends, whatever number the run has set, and springs of 5 eV/Å². FIRE moves them whole for up to 250 steps, and only then do their top images climb, by BFGS. They are given up 220 minutes into the search, and in this potential the search's other two limits on time are 180 minutes longer than usual.", "Fixed settings of DFT's correction of a hop: it takes up to 10 quasi-Newton steps, which start from the potential's force constants and move no atom over 0.2 Å. They end once the next is predicted to change the energy by under 0.02 eV, or 0.06 after the last that is allowed, and that change is added. A saddle whose first forces reach 0.15 eV/Å (rms) is also tested by a step off it, if any step is left. HSE06 takes its own such steps after the semilocal functional's, from that one's geometry and force constants wherever it has settled the cell.", "The values leave out spin–orbit coupling.", "The remaining notes are on the crystal's structure and ground state.", "r²SCAN+rVV10 puts Cu's and Ag's filled d levels too high, so such a compound's gap is typically 0.6 to 1.1 eV too narrow, and can close."], "caution": "Some of these results are doubtful; see the notes after them.", "structure": {"cell": {"a": 9.77, "b": 4.659, "c": 10.083}, "sites": [["Ag", "4i", 0.0841, 0, 0.2859], ["Hg", "2b", 0, 0.5, 0], ["Hg", "2f", 0.25, 0.5, 0.7357], ["S", "4j", 0.006, 0.5, 0.7617], ["I", "2e", 0.25, 0, 0.0219], ["I", "2e", 0.25, 0, 0.5149]], "relaxed_in": "r²SCAN+rVV10", "starting_structure": "a measured one from the Crystallography Open Database"}, "values": {"barrier_eV": 0.23, "path_crosses_the_crystal": "along a", "hops_calculated_in_DFT": [{"between": "the split vacancy and the plain vacancy", "atoms_move_by_Å": [3.24, 1.04], "saddle_above_the_lowest_form_eV": 0.19}, {"between": "the split vacancy and the split vacancy", "atoms_move_by_Å": [3.24, 1.04, 1.04], "saddle_above_the_lowest_form_eV": 0.2}, {"between": "the plain vacancy and the plain vacancy", "length_Å": 3.24, "direction": "along a", "saddle_above_the_lowest_form_eV": 0.2}, {"between": "the split vacancy and the plain vacancy", "atoms_move_in_step": false, "atoms_move_by_Å": [4.62, 1.04], "saddle_above_the_lowest_form_eV": 0.23}, {"between": "the plain vacancy and the plain vacancy", "length_Å": 4.62, "direction": "in the ac plane", "saddle_above_the_lowest_form_eV": 0.23}, {"between": "the split vacancy and the split vacancy", "atoms_move_by_Å": [4.62, 1.04, 1.04], "saddle_above_the_lowest_form_eV": 0.23}], "energy_above_the_lowest_form_eV": {"the split vacancy": 0.0, "the plain vacancy": 0.01}, "neighbours_of_the_ion_that_moves_farthest": {"at_the_limiting_saddle": "2 I at 2.67 Å and 4 S at 3.40 Å", "nearest_other_atom_there": "Hg at 4.13 Å", "nearest_I_there_had_they_not_moved": "2.45 Å", "nearest_I_when_it_is_on_its_lattice_site": "2 at 2.82 to 3.12 Å"}, "size_correction_in_the_barrier_eV": -0.02, "by_the_learned_potential_alone": {"barrier_eV": 0.27, "energies_along_the_limiting_hop_without_size_correction_eV": [0.02, 0.04, 0.08, 0.13, 0.21, 0.29, 0.24, 0.14, 0.09, 0.05, 0.03], "limiting_hop_bows_by_Å": 0.2}}, "ground_state": {"method": "r²SCAN+rVV10", "program": "dft", "energy_above_hull_meV_per_atom": 0, "magnetic_order": "none"}, "notes_on_the_results": {"notes": ["As the potential relaxes it, without DFT, the vacancy is split, with one Ag between two empty sites that lie 6.52 Å apart (that Ag has 2 S at 2.56 Å and 2 I at 2.85 to 2.97 Å). It is 0.01 eV higher on a single site.", "For comparison, r²SCAN+rVV10 by the DFT code puts the limiting saddle 0.25 eV above the same form of the vacancy, with the same correction for the cell's size, where HSE06 has 0.23. r²SCAN+rVV10's forces were already small for the vacancy, which it left as the potential had relaxed it.", "On the vacancy as the potential had relaxed it, HSE06 found forces of 0.13 eV/Å (rms), and took 1 step, which moved atoms by up to 0.08 Å. On the saddle as r²SCAN+rVV10 had relaxed it, HSE06 found forces of 0.13 eV/Å (rms), and took 1 step, which moved atoms by up to 0.10 Å.", "Of 40 candidate hops, the potential has a finished band for 32. With no correction for the cell's size, it has the limiting hop's top at 0.29 eV. The lowest hops that this calculation left to the potential are one from the split vacancy to the plain vacancy, of 1.04 Å, with its top at 0.07 eV; one from the split vacancy to the plain vacancy, in which 2 atoms move, but not in step, by 5.68 and 1.04 Å, at 0.48 eV; one from the split vacancy to the split vacancy, in which 3 atoms move together, by 5.68, 1.04 and 1.04 Å, at 0.49 eV. Those with no finished band include one from the split vacancy to the plain vacancy, in which 2 atoms move, by 7.56 and 1.04 Å, whose roughly relaxed middle lies at 0.84 eV.", "HSE06's barrier was sought only for the easiest path. In the semilocal functional, the easiest path takes 0.25 eV, and joining hops into one network in all three directions takes 0.88 eV, by a calculation that rests partly on structures which only the potential PET-OMat relaxed.", "To the potential this lattice is squeezed, with a mean pressure of 1.1 GPa, which can shift its own values.", "In the supercell the potential has 0.28 eV for the saddle that limits its own easiest path, and on the same structures, with no atom moved, a second potential, PET-OMat, has 0.24 eV."]}, "run_times": {"this_property": ["HSE06 single point, 17 runs: from 17 s (16 atoms, 12 k-points) to 2.2 min (63 atoms, 1 k-point, charged cell) on 16 vCPUs (AMD EPYC), summing to 30 min.", "The learned potential PET-MAD, relaxations and nudged elastic bands for a vacancy's hops, then single points of the smaller cell in PET-OMat (63 atoms, at least 32 paths, minima and saddles relaxed again with 319 atoms): 69 min on 16 vCPUs (AMD EPYC).", "The learned potential PET-MAD, finite-difference Hessian to precondition DFT's steps, 8 runs (63 atoms): 45 to 63 s each on 4 vCPUs (AMD EPYC), summing to 7.2 min.", "r²SCAN+rVV10 single point, 13 runs (63 atoms, 1 k-point, charged cell): 43 to 52 s each on 4 vCPUs (AMD EPYC), summing to 11 min.", "Together these used 27 vCPU-hours."]}}